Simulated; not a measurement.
{"material": "amorphous SiO₂/largely crystalline HfO₂ with an oxide layer of 75% Ag and 25% C", "family": "dipole layers between amorphous silica and largely crystalline hafnia", "design": {"dopant": "C", "codopant": "Ag", "share": 75}, "added_cations_1e14_per_cm2": {"Ag": 5.44, "C": 1.81}, "method": "Learned potentials made this structure. NEP89 quenched the two films, and PET-MAD relaxed them, and then, with every mass set to 25 u, melted the middle of the stack at 5000 K, held it at 3200 K for 4.5 ps, cooled it to 1400 K in 9 ps and then to 100 K, and relaxed it. r²SCAN at 500 eV (PAW, Γ point, dipole correction) then relaxed it for up to 12 steps, towards 0.12 eV/Å. Atoms tagged 0 stayed where the potentials put them, and those tagged 2 moved as one body. The undoped stacks' and crystalline oxides' values were calculated beforehand in the DFT code, with the same PAW files. A threshold shift is the vacuum step of a blank, which is the same stack with a layer of HfO₂, less this stack's. In trials with C alone, no chain of bonds joined the silica to the hafnia in 12 of 16 cells. The shift of such a cell is that of two separate faces with the oxide between them, and not of a bonded gate stack. About half of the carbon was free CO₂.", "check_against_measurements": "This method missed its check: for six elements, differences between mean shifts were 0.32 V off, where 0.25 was allowed and predicting no change gives 0.44. That supports a large change's direction, and not its size. The other quantities are unchecked. No measured shift was compared for Ag. No measured shift was compared for C.", "limits": "There is no silicon channel, gate metal or fixed charge, and the layer was put at the interface by hand. The potentials have no explicit long-range electrostatics. PET-MAD's energies favour large dipoles more than r²SCAN's do, so it probably exaggerates differences between layers. The slab's free faces can set its gap. The melt's height is fixed by an assumed volume for each oxide, which the added thickness mostly repeats.", "note": "This is one small glass. Its step scatters from glass to glass by 0.6 to 1.2 V, depending on the layer, so only the mean of many is a prediction. A state's shares are as the DFT code divides it among the atoms, and another division would give other shares.", "zero_of_the_shifts": "The blank only adds HfO₂ to HfO₂, which should shift nothing, yet its vacuum step lies 0.26 ± 0.05 V from that of the stack with no layer, for an unknown cause. So the zero of these shifts is unsure by about that much, and those from the blank were mostly more negative than the measured ones.", "threshold_shift_of_all_cells_V": {"mean": -0.906, "standard_error": 0.093, "cells": 125, "mean_from_the_stack_with_no_layer": -0.631}, "r2SCAN": {"vacuum_step_hafnia_less_silica_eV": -1.199, "slab_gap_eV": 2.751, "highest_filled_state_shares": {"O": 0.4, "Si": 0.0, "Hf": 0.04, "C": 0.0, "Ag": 0.56}, "lowest_empty_state_shares": {"O": 0.47, "Si": 0.01, "Hf": 0.15, "C": 0.01, "Ag": 0.36}, "threshold_shift_V": -0.724, "largest_force_left_eV_per_angstrom": 0.231, "dopants": {"Ag": {"effective_coordination_number": 3.0, "oxygen_bond_angstrom": 2.267, "share_of_its_oxygens_on_Si": 0.1, "share_of_its_oxygens_on_Hf": 0.75}, "C": {"effective_coordination_number": 2.44, "oxygen_bond_angstrom": 1.22, "share_of_its_oxygens_on_Si": 0.2, "share_of_its_oxygens_on_Hf": 0.2}}, "Si_O_Si_bridges": 46, "oxygens_on_one_Si": 4, "O_O_bonds": 0}, "structure_from_the_learned_potentials": {"cell_angstrom": [10.5, 10.5, 29.0], "elements": "O O O O O Si O Si O O O O Si O Si O Si O Si O O O O Si O Si Si Si O Si O O O Si O Si Si O Si Si O O Si O O Si O Si O O O O O O O Si Si O O O O Si O O O O O O Si O O Si O O O O Hf O Hf Hf Hf Hf O O O O O O O Hf O O O O O O Hf O Hf Hf O O O O O O Hf O O O O Hf O Hf O O O Hf O Hf O O O O Hf O O O O O Hf Hf Hf O O Hf Hf O O Hf O Hf Hf Hf C O O O O Ag Ag Ag C Ag Ag O O Ag O", "tags": "111010001010100110011111111010010001111111010010001100111010000001000010112111222221212221211121221211112122112121212222221122122212111112112112111111111111111", "positions_angstrom": [[3.566, 1.981, 10.168], [2.497, 7.701, 9.993], [5.554, 5.31, 12.192], [7.817, 4.798, 8.115], [9.582, 3.53, 12.325], [1.522, 1.25, 6.364], [5.402, 3.393, 7.858], [4.64, 0.647, 6.495], [5.418, 10.088, 13.643], [2.52, 8.545, 5.544], [4.191, 4.678, 9.924], [1.077, 5.396, 6.845], [4.295, 0.629, 9.553], [9.558, 6.74, 8.076], [8.636, 4.002, 6.959], [9.429, 0.826, 9.078], [2.733, 7.648, 11.592], [3.071, 0.876, 6.25], [10.462, 2.067, 8.717], [3.872, 8.698, 12.044], [1.409, 8.005, 12.425], [7.613, 6.955, 9.714], [3.535, 0.855, 12.551], [9.363, 5.114, 12.038], [9.37, 1.166, 11.614], [10.45, 8.648, 12.192], [4.598, 10.13, 12.249], [1.106, 8.886, 6.261], [8.008, 5.511, 12.811], [4.436, 5.568, 5.863], [0.708, 10.421, 5.801], [0.343, 2.819, 10.066], [4.964, 9.688, 5.862], [10.241, 6.297, 6.657], [1.336, 2.779, 5.758], [7.887, 7.954, 10.959], [4.146, 4.937, 11.526], [8.008, 9.536, 10.546], [2.982, 2.111, 11.694], [9.321, 0.009, 10.467], [3.12, 6.114, 11.916], [9.347, 5.208, 10.388], [2.011, 4.146, 6.391], [0.116, 9.598, 10.843], [1.316, 8.785, 7.888], [4.153, 4.334, 8.343], [1.419, 2.111, 12.151], [5.995, 3.208, 6.334], [0.04, 7.7, 5.879], [4.352, 5.691, 7.484], [9.326, 7.565, 11.648], [9.906, 9.389, 13.497], [7.597, 3.036, 6.228], [9.241, 5.176, 5.989], [2.994, 10.185, 9.455], [10.418, 2.398, 11.588], [6.589, 6.302, 12.996], [9.753, 3.099, 7.7], [6.754, 7.7, 12.105], [5.626, 4.54, 5.469], [3.855, 8.33, 7.783], [4.02, 8.399, 6.153], [4.667, 7.1, 5.417], [5.421, 1.825, 5.73], [1.115, 1.322, 7.909], [5.237, 0.059, 10.779], [2.792, 3.655, 7.744], [5.012, 0.698, 8.079], [2.661, 8.774, 8.805], [3.067, 4.83, 5.349], [3.607, 3.535, 12.24], [8.626, 5.834, 9.044], [7.059, 6.872, 17.646], [9.757, 2.921, 16.447], [2.264, 2.1, 23.65], [0.194, 5.654, 12.862], [3.746, 9.06, 19.547], [6.02, 1.196, 19.878], [7.514, 8.497, 23.223], [2.262, 5.911, 22.128], [0.514, 8.498, 23.226], [0.514, 3.247, 23.225], [7.514, 7.024, 21.835], [9.166, 6.007, 20.042], [0.513, 9.749, 21.641], [1.776, 8.319, 19.483], [0.514, 1.776, 21.835], [5.765, 7.352, 23.649], [0.514, 4.499, 21.642], [6.253, 0.088, 18.05], [9.262, 9.791, 23.596], [4.512, 5.398, 17.063], [3.943, 10.348, 18.089], [2.512, 2.898, 16.544], [9.263, 2.1, 23.649], [0.036, 6.538, 14.91], [4.014, 8.497, 23.226], [7.513, 1.774, 21.835], [9.412, 1.82, 18.109], [5.763, 5.911, 22.127], [1.033, 4.563, 14.649], [5.943, 6.062, 20.044], [4.146, 7.478, 18.448], [0.526, 0.244, 17.712], [2.263, 7.35, 23.651], [8.075, 0.501, 17.546], [5.763, 0.662, 22.124], [9.264, 7.35, 23.65], [8.108, 3.152, 18.804], [5.024, 3.676, 19.129], [4.012, 4.497, 21.644], [5.448, 7.092, 16.376], [7.513, 9.748, 21.639], [4.218, 5.551, 19.066], [4.012, 9.747, 21.642], [6.089, 8.965, 19.388], [2.261, 9.792, 23.599], [2.263, 0.662, 22.126], [0.514, 7.025, 21.836], [9.264, 0.662, 22.124], [5.764, 2.101, 23.65], [5.763, 4.543, 23.601], [5.996, 9.123, 16.555], [9.488, 0.762, 19.995], [7.514, 3.246, 23.226], [4.014, 1.775, 21.836], [2.211, 0.414, 19.886], [4.013, 7.024, 21.839], [7.511, 4.498, 21.642], [2.261, 4.542, 23.602], [0.829, 3.98, 16.743], [9.264, 5.911, 22.126], [7.489, 7.418, 19.403], [0.723, 5.786, 17.642], [2.62, 0.314, 15.84], [4.493, 10.061, 15.536], [6.666, 3.102, 20.003], [9.263, 4.54, 23.598], [2.318, 5.733, 19.965], [2.306, 1.169, 17.689], [5.764, 9.792, 23.598], [0.332, 9.845, 19.514], [0.465, 6.656, 19.374], [4.014, 3.246, 23.226], [0.402, 5.605, 14.2], [7.777, 1.89, 14.171], [6.167, 6.62, 14.506], [5.411, 1.15, 16.462], [9.582, 8.289, 19.152], [5.015, 3.266, 16.702], [2.103, 3.251, 20.253], [7.742, 9.782, 13.932], [7.486, 2.846, 14.754], [0.941, 10.055, 14.805], [3.181, 3.028, 14.49], [0.923, 2.72, 18.441], [3.836, 8.14, 15.63], [1.94, 7.264, 16.231], [7.147, 3.805, 15.313]]}, "structure_after_r2SCAN": {"cell_angstrom": [10.5, 10.5, 29.0], "elements": "O O O O O Si O Si O O O O Si O Si O Si O Si O O O O Si O Si Si Si O Si O O O Si O Si Si O Si Si O O Si O O Si O Si O O O O O O O Si Si O O O O Si O O O O O O Si O O Si O O O O Hf O Hf Hf Hf Hf O O O O O O O Hf O O O O O O Hf O Hf Hf O O O O O O Hf O O O O Hf O Hf O O O Hf O Hf O O O O Hf O O O O O Hf Hf Hf O O Hf Hf O O Hf O Hf Hf Hf C O O O O Ag Ag Ag C Ag Ag O O Ag O", "tags": "111010001010100110011111111010010001111111010010001100111010000001000010112111222221212221211121221211112122112121212222221122122212111112112112111111111111111", "positions_angstrom": [[3.567, 2.006, 10.123], [2.565, 7.65, 9.949], [5.748, 5.202, 12.027], [7.817, 4.798, 8.115], [9.642, 3.475, 12.314], [1.522, 1.25, 6.364], [5.402, 3.393, 7.858], [4.64, 0.647, 6.495], [5.649, 10.149, 13.408], [2.52, 8.545, 5.544], [4.192, 4.69, 9.899], [1.077, 5.396, 6.845], [4.284, 0.648, 9.523], [9.558, 6.74, 8.076], [8.636, 4.002, 6.959], [9.43, 0.832, 9.064], [2.874, 7.644, 11.536], [3.071, 0.876, 6.25], [10.462, 2.067, 8.717], [4.013, 8.707, 11.929], [1.548, 8.007, 12.349], [7.664, 6.948, 9.748], [3.614, 0.824, 12.455], [9.498, 5.042, 11.932], [9.47, 1.128, 11.591], [10.589, 8.666, 12.155], [4.722, 10.147, 12.122], [1.106, 8.886, 6.261], [8.196, 5.513, 12.715], [4.436, 5.568, 5.863], [0.708, 10.421, 5.801], [0.399, 2.798, 10.058], [4.964, 9.688, 5.862], [10.241, 6.297, 6.657], [1.336, 2.779, 5.758], [7.977, 7.962, 10.981], [4.267, 4.928, 11.489], [8.076, 9.524, 10.524], [3.052, 2.111, 11.677], [9.383, -0.011, 10.442], [3.318, 6.143, 11.942], [9.425, 5.157, 10.304], [2.011, 4.146, 6.391], [0.204, 9.596, 10.784], [1.316, 8.785, 7.888], [4.153, 4.334, 8.343], [1.504, 2.125, 12.155], [5.995, 3.208, 6.334], [0.04, 7.7, 5.879], [4.352, 5.691, 7.484], [9.428, 7.608, 11.656], [10.174, 9.431, 13.49], [7.597, 3.036, 6.228], [9.241, 5.176, 5.989], [2.988, 10.187, 9.456], [10.505, 2.356, 11.582], [6.742, 6.209, 12.86], [9.753, 3.099, 7.7], [6.833, 7.658, 12.085], [5.626, 4.54, 5.469], [3.855, 8.33, 7.783], [4.02, 8.399, 6.153], [4.667, 7.1, 5.417], [5.421, 1.825, 5.73], [1.115, 1.322, 7.909], [5.313, 0.096, 10.656], [2.792, 3.655, 7.744], [5.012, 0.698, 8.079], [2.661, 8.774, 8.805], [3.067, 4.83, 5.349], [3.731, 3.529, 12.194], [8.626, 5.834, 9.044], [7.608, 6.793, 17.265], [10.342, 2.727, 16.012], [2.814, 2.018, 23.24], [0.422, 5.572, 12.58], [4.29, 8.959, 19.16], [6.579, 1.094, 19.513], [8.064, 8.416, 22.813], [2.812, 5.83, 21.718], [1.064, 8.417, 22.816], [1.064, 3.166, 22.815], [8.064, 6.943, 21.425], [9.708, 5.916, 19.642], [1.063, 9.668, 21.231], [2.323, 8.227, 19.077], [1.064, 1.694, 21.426], [6.315, 7.271, 23.239], [1.064, 4.418, 21.233], [6.842, 0.01, 17.739], [9.812, 9.71, 23.187], [5.01, 5.25, 16.795], [4.51, 10.232, 17.698], [3.109, 2.911, 16.357], [9.813, 2.018, 23.239], [0.432, 6.649, 14.525], [4.564, 8.416, 22.817], [8.063, 1.693, 21.425], [9.956, 1.675, 17.677], [6.313, 5.83, 21.717], [1.423, 4.65, 14.361], [6.508, 5.947, 19.65], [4.697, 7.334, 18.134], [1.077, 0.148, 17.339], [2.813, 7.269, 23.242], [8.692, 0.234, 17.17], [6.313, 0.58, 21.715], [9.814, 7.269, 23.241], [8.584, 2.992, 18.308], [5.578, 3.535, 18.836], [4.562, 4.416, 21.234], [5.836, 7.028, 16.2], [8.063, 9.667, 21.23], [4.745, 5.389, 18.762], [4.562, 9.666, 21.232], [6.624, 8.855, 19.019], [2.811, 9.711, 23.19], [2.813, 0.581, 21.716], [1.064, 6.944, 21.426], [9.814, 0.581, 21.714], [6.313, 2.02, 23.24], [6.313, 4.462, 23.192], [6.59, 9.039, 16.187], [10.028, 0.662, 19.598], [8.063, 3.165, 22.816], [4.564, 1.694, 21.427], [2.76, 0.336, 19.49], [4.563, 6.942, 21.429], [8.061, 4.417, 21.232], [2.81, 4.46, 23.192], [1.356, 3.872, 16.377], [9.814, 5.83, 21.717], [8.049, 7.314, 19.015], [1.171, 5.642, 17.259], [3.136, 0.353, 15.538], [4.993, 10.058, 15.307], [7.258, 2.995, 19.632], [9.813, 4.459, 23.189], [2.828, 5.631, 19.574], [2.85, 1.117, 17.384], [6.314, 9.711, 23.189], [0.864, 9.731, 19.117], [1.002, 6.553, 18.951], [4.564, 3.165, 22.817], [0.75, 5.64, 13.884], [8.518, 1.314, 14.202], [6.331, 6.379, 14.377], [6.032, 1.098, 16.198], [10.118, 8.19, 18.732], [5.8, 3.23, 16.412], [2.63, 3.175, 19.834], [8.569, 9.246, 15.022], [8.143, 2.371, 14.476], [1.36, 10.187, 14.55], [3.951, 3.282, 14.413], [1.37, 2.614, 18.103], [4.288, 8.157, 15.451], [2.264, 7.521, 15.418], [7.724, 3.429, 14.726]]}, "run_times": ["melt and quench of 2 cells with the learned potential PET-MAD, 64 runs (159 atoms): 2,135 to 7,452 s each on 4 vCPUs (AMD EPYC, Intel Xeon).", "r²SCAN relaxation, 126 runs (159 atoms): 114 to 886 s each on 16 vCPUs (AMD EPYC, Intel Xeon).", "HSE06 single point, 4 runs (159 atoms): 567 to 666 s each on 16 vCPUs (AMD EPYC, Intel Xeon)."]}